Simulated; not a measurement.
{"formula": "FePd5Se", "space_group": "P4/mmm", "property": "band gap", "method": {"name": "HSE06, without phonons or spin–orbit coupling", "program": "dft", "known_error": "In our tests HSE06 left no gap in two magnets that are measured to have one of about 1 eV or more."}, "notes": ["The calculation keeps the crystal's symmetry, so it could miss a gap that needs orbitals or charges to order, or atoms to pair.", "Spin–orbit coupling, which is left out, can open a gap in a partly filled 4d or 5d shell.", "The remaining notes are on the crystal's structure and ground state.", "r²SCAN can give a metal moments that are too large, or that the real one lacks, and can choose the wrong order."], "structure": {"cell": {"a": 3.95, "c": 7.051}, "sites": [["Fe", "1a", 0, 0, 0], ["Pd", "1c", 0.5, 0.5, 0], ["Pd", "4i", 0, 0.5, 0.2669], ["Se", "1d", 0.5, 0.5, 0.5]], "relaxed_in": "r²SCAN", "starting_structure": "a calculated one from the Alexandria database"}, "values": {"band_gap_eV": 0.0}, "ground_state": {"method": "r²SCAN", "program": "dft", "energy_above_hull_meV_per_atom": 29, "band_gap_eV": 0.0, "magnetic_order": "antiferromagnetic"}, "run_times": {"this_property": ["HSE06 single point with band energies, 2 runs (14 atoms, 98 k-points, bands at 10 k-points, spin-polarised): 61 s to 3.2 min each on 16 vCPUs (AMD EPYC).", "PBEsol+U single point, 2 runs (14 atoms, 16 k-points, spin-polarised): 12 to 14 s each on 4 vCPUs (AMD EPYC).", "PBEsol+U search for the lowest filling of the orbitals (14 atoms, 16 k-points, spin-polarised, light settings): 3.6 min on 4 vCPUs (AMD EPYC).", "Together these used 83 vCPU-minutes."]}}